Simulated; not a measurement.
{"property": "adsorption energy", "adsorbate": "CH3F", "adsorbate_name": "fluoromethane", "adsorbate_formula": "CH3F", "surface": "bare Ir(111)", "series": ["Adsorption of the fluoromethanes on bare Ir(111), changing the number of F", "Adsorption of compounds of C on bare Ir(111), changing the ligands", "Adsorption of CH3F on the close-packed faces of bare metals, changing the metal"], "definition": "The energy of the slab with one adsorbate, less those of the relaxed clean slab and the free adsorbate, so that a negative one means binding. It has no zero-point, thermal or spin–orbit term.", "method": "Plane-wave PAW DFT, with a dipole correction and Gaussian smearing of 0.2 eV, extrapolated to none. r²SCAN+rVV10 relaxed the slabs at a cutoff of 570 eV with a shifted 2×2 mesh, and their energies are single points with a shifted 3×3 mesh. rev-vdW-DF2 and vdW-DF2 each relaxed the lowest structure and its references again, with no search of its own (so a looser form may be lower in it) and with the slab scaled to its own lattice, at 510 eV (570 for vdW-DF2). The free adsorbate is in a box, at Γ with 0.01 eV of smearing. The DFT code's cutoffs are the middle of a smooth edge, and its single points have its search for lower electronic states. The slab's runs have no spin.", "slab": "The slab was cut from the bulk crystal, with 4 atomic layers. The lowest 2 are held at the bulk's places. Its cell has 64 Ir, and one adsorbate on one side, which is 0.98 per nm².", "search": "The learned potential PET-MAD with D3 and another learned potential proposed poses from 208 starts and 48 further moves. DFT took a few steps in 10 trials, and went on to relax 3. The search was for the whole molecule, and didn't look for its reactions, whose products may lie much lower. Starts were put in contact, so a barrier may lie between the gas and a structure here.", "known_errors": "Against 16 measured energies of NH₃ and small organic molecules on Cu, Ag, Au and Pt, r²SCAN+rVV10 failed our check. It missed them by 0.22 eV on average (31% of their mean), always binding too strongly, and changes between like cases by 0.22 eV (42%). The other methods' errors in the energies were 11% in rev-vdW-DF2, 34% in vdW-DF2 and 55% in RPBE (4 cases). None of those adsorbates had F. Against the RPA on its own structures, on Cu, Ru, Mo and TiN, r²SCAN+rVV10 bound molecules more strongly by 0.42 eV on average (44%, in 38 cases), and atoms and radicals by 0.45 eV (12%, in 17). rev-vdW-DF2 did so by 21% and 13%. In 70 random cases, two searches that were at least as thorough as this one differed by over 0.05 eV in five (by up to 1.2 eV, or about 50%), and in a sixth only one of them found a minimum with the molecule whole. So a lower structure is missed in a few per cent or more. In 25 cases, 1.3 to 2 times the area moved the energy by 0.02 eV on average (1%), and 0.19 at most. On ten metallic faces two more held layers moved CO's and O's energies by 0.06 eV on average (2%), and by 0.13 at most. ", "adsorption_energy_eV": {"r²SCAN+rVV10": -0.34, "rev-vdW-DF2": -0.23, "vdW-DF2": -0.23}, "agreement": "The 3 functionals agree on the sign. They span 0.11 eV, or 32% of r²SCAN+rVV10's value.", "in_r²SCAN+rVV10": {"geometry": {"about": "A bond here is a distance within 0.4 Å of the sum of two covalent radii, or 0.3 Å with H, and a partial one within about 0.7 Å.", "binding": "Its F is near enough to the surface's Ir for a long or partial bond.", "bonds_to_the_surface": {"adsorbate F (which had bonds to 1 C) to surface Ir": {"ang": [2.58], "bond_index_ICOBI": [0.06]}}, "height_of_its_lowest_F_over_the_outermost_Ir_ang": 2.59, "its_most_changed_bonds_free_and_adsorbed_ang": {"C–F": [[1.386, 1.407]], "C–H": [[1.09, 1.088], [1.09, 1.091], [1.091, 1.091]]}, "largest_move_in_the_slab_but_for_H_ang": {"Ir": 0.01}, "shortest_distance_to_its_periodic_images_ang": 8.87}, "parts_of_the_energy_eV": {"straining_the_slab": 0.0, "straining_the_adsorbate": 0.0, "joining_the_two_in_those_shapes": -0.34}, "rVV10's_term_within_the_whole_eV": -0.2, "bader_charges_e": {"net_on_the_adsorbate's_atoms": -0.01, "at_its_closest_bonds_before_and_after": {"adsorbate F (which had bonds to 1 C)": [-0.67, -0.68], "surface Ir": [-0.07, 0.04]}}, "dipole_of_the_free_adsorbate_debye": 1.76, "work_function_clean_and_covered_eV": [5.63, 5.03], "d_band_centre_of_the_clean_site_from_the_fermi_level_eV": {"Ir": -2.32}, "vibrations": {"about": "Harmonic and unscaled. The slab is fixed. Modes against the surface are rough, and those under 100 cm⁻¹ aren't listed.", "free_per_cm": [3110, 3108, 3020, 1490, 1489, 1478, 1195, 1195, 1053], "adsorbed_per_cm": [3135, 3108, 3015, 1469, 1469, 1455, 1179, 1177, 978, 157, 119], "change_of_zero_point_energy_on_adsorption_eV": 0.02}, "structure": {"about": "In Å, from the slab's nearest atom, with z along the outward normal.", "cell_ang": [[10.844, 0.0, 0.0], [-5.422, 9.391, 0.0], [0.0, 0.0, 24.0]], "adsorbate": ["C 1.02 0.57 3.28", "H 1.05 1.62 3.00", "H 1.94 0.07 2.99", "H 0.81 0.44 4.34", "F -0.04 -0.03 2.57"], "nearest_atoms_of_the_slab": ["Ir 0.00 0.00 0.00", "Ir 2.72 0.00 -0.02", "Ir 1.36 2.36 -0.02", "Ir -1.36 -2.35 -0.02", "Ir -2.72 0.00 -0.01", "Ir 1.36 -2.35 -0.02", "Ir -1.36 2.36 -0.01", "Ir 4.07 2.35 -0.01", "Ir 4.07 -2.35 -0.01", "Ir 0.00 4.70 -0.01"]}}, "as_the_other_functionals_relaxed_it": {"rev-vdW-DF2": {"lattice_longer_by_percent": 0.6, "binding": "No atom of it is within bonding distance of the surface, and it has no ordinary hydrogen bond.", "distance_from_its_F_to_Ir_ang": 2.76}, "vdW-DF2": {"lattice_longer_by_percent": 4.0, "binding": "No atom of it is within bonding distance of the surface, and it has no ordinary hydrogen bond.", "distance_from_its_F_to_Ir_ang": 2.93}}, "orbital_levels_from_the_vacuum_eV": {"about": "An empty level within 1.2 eV of the vacuum is left out.", "r²SCAN+rVV10": {"free_adsorbate": {"highest_filled": -8.42}}}, "runs_below": "They are those on the slab with its adsorbate, and any that ran out of memory. The references' had like inputs, and are left out with their warnings. The first steps were stopped after six on purpose, which the DFT code can call a failure.", "run_times": ["relaxations with a learned potential, and not DFT (69 atoms): 13 s on one shared H100.", "search for poses with the learned potential PET-MAD-S 1.6.0 and D3 (69 atoms): 907 s on 16 vCPUs (AMD EPYC).", "r²SCAN+rVV10 first steps from several poses in the DFT code, 3 runs (69 atoms): 560 to 716 s each on 8 vCPUs (AMD EPYC, Intel Xeon).", "r²SCAN+rVV10 relaxation, 2 runs (69 atoms): 200 s each on 8 vCPUs (AMD EPYC).", "r²SCAN+rVV10 forces at displaced structures, for vibrations, in the DFT code (69 atoms): 3,675 s on 8 vCPUs (Intel Xeon).", "r²SCAN+rVV10 single point (69 atoms): 590 s on 8 vCPUs (AMD EPYC).", "rev-vdW-DF2 relaxation (69 atoms): 150 s on 8 vCPUs (AMD EPYC).", "rev-vdW-DF2 single point (69 atoms): 111 s on 8 vCPUs (AMD EPYC).", "vdW-DF2 relaxation (69 atoms): 432 s on 8 vCPUs (AMD EPYC).", "vdW-DF2 single point (69 atoms): 207 s on 8 vCPUs (Intel Xeon)."]}